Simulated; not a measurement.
{"material": "amorphous Bi₆₅Ta₂₂W₁₃ oxide", "family": "optical oxide films and glasses", "design": {"base": "Bi", "second": "Ta", "second_percent": 22, "third": "W", "third_percent": 13, "fourth": null, "fourth_percent": 0}, "nominal_atomic_percent": {"Bi": 22.3, "O": 65.69, "Ta": 7.55, "W": 4.46}, "method": "The learned potential PET-MAD-S 1.6 cooled 6 melts of about 100 atoms (starting temperature 3500 to 4500 K) at 76 to 99 K/ps, with its pressure corrected to DFT's, to 45% of their starting temperature, and then to 300 K in a few ps. r²SCAN+rVV10 then relaxed each glass's atoms and volume at 0 K. Springs kept the hot anions from pairing. So fast a quench leaves more disorder than a real glass has, and the composition may really crystallise or unmix. VASP then calculated the cells in r²SCAN+rVV10 at one k-point, without spin. A cell counts as relaxed if no force is over 0.15 eV/Å. A learned potential proposes how the ions follow a strain or a field, and directions in which it slides are pinned. That can leave one cell's modulus a fifth too high. The moduli are Voigt's averages, an upper bound. Neighbours are counted within 1.32 times the cation's usual distance to its three nearest anions, and their means are over the cations. The mean bond length averages each kind of bond's median. The formation energy is from the elements' crystals and molecules, whose runs had their own cutoff and k-meshes, with no correction. The electrons' responses are plain r²SCAN's. ε∞ and the Born charges are from our DFT code, by perturbation theory on a 3×3×3 mesh, and the ions' part of κ from its r²SCAN+rVV10 forces at one k-point. For the charges and the ions' part, our DFT code first relaxed each cell's atoms and volume again, in r²SCAN+rVV10. ε∞, the other values and any relaxed structure shown are of the cells as VASP had relaxed them. The spectrum is VASP's, of independent electrons on a 2×2×2 mesh, with the empty bands raised by HSE06's shift. Tauc's line is fitted where α is 30,000 to 200,000 per cm, and no gap is given where it ends well below the cells' lowest transitions. The index is at 633 nm, from our DFT code's ε∞, with that spectrum's dispersion.", "check_against_measurements": {"summary": "Against measurements on dense films and bulk glasses of oxides and oxynitrides, this method's mean error, and its root-mean-square error in a change, were: density 1% low and 5% (45 cases); Young's modulus 18% low and 21% (29 cases); index 1% high and 3% (34 cases); dielectric constant κ 3% low and 37% (76 cases); Tauc gap 13% low and 23% (31 cases, and 1 with no value). Over amorphous materials of all sorts, they were 1% high and 2% for 50 bond lengths, and 1% high and 13% for 53 coordination numbers. No formation energy or thermal conductivity was compared. Those cases had ε∞, the Born charges and the forces from VASP, so the index and κ with our DFT code's haven't been compared with measurements.", "properties": {"density": {"bar": "met", "least_change_taken_as_resolved": "12%"}, "Young's modulus": {"bar": "missed, with an error in a change of 21% (23% among films), against a bar of 11% and 64% for predicting no change", "least_change_taken_as_resolved": "26%"}, "refractive index": {"bar": "missed, with an error in a change of 4.1% among films, against a bar of 3.5% and 19% for predicting no change", "least_change_taken_as_resolved": "7%"}, "dielectric constant κ": {"bar": "missed, with an error in a change of 37% (45% among films), against a bar of 15% and 90% for predicting no change", "least_change_taken_as_resolved": "57%"}, "Tauc gap": {"bar": "missed, with an error in a change of 23%, against a bar of 9% and 39% for predicting no change", "least_change_taken_as_resolved": "26%"}, "mean bond length": {"bar": "missed, with an error in a change of 2.7% among films, against a bar of 2% and 22% for predicting no change", "least_change_taken_as_resolved": "4%"}, "mean coordination number": {"bar": "missed, with an error in a change of 13% (15% among films), against a bar of 10% and 69% for predicting no change", "least_change_taken_as_resolved": "17%"}}}, "density_g_per_cm3": {"mean": 8.277, "standard_error": 0.083, "cells": 6}, "youngs_modulus_gpa": {"mean": 52.224, "standard_error": 2.124, "cells": 5}, "refractive_index": {"mean": 2.288, "standard_error": 0.007, "cells": 4}, "static_dielectric_constant": {"mean": 28.854, "standard_error": 1.008, "cells": 4}, "tauc_gap_ev": {"mean": 3.75, "standard_error": 0.064, "cells": 4}, "mean_coordination": {"mean": 5.609, "standard_error": 0.059, "cells": 6}, "mean_bond_length_angstrom": {"mean": 2.194, "standard_error": 0.008, "cells": 6}, "formation_energy_ev_per_atom": {"mean": -1.976, "standard_error": 0.012, "cells": 6}, "reuss_lower_bound_on_youngs_modulus_gpa": 45.571, "neighbours": {"Bi": {"O": {"number": 5.741, "median_distance_angstrom": 2.332}}, "O": {"Bi": {"number": 1.957, "median_distance_angstrom": 2.332}, "Ta": {"number": 0.644, "median_distance_angstrom": 1.966}, "W": {"number": 0.331, "median_distance_angstrom": 1.817}}, "Ta": {"O": {"number": 5.667, "median_distance_angstrom": 1.966}}, "W": {"O": {"number": 4.852, "median_distance_angstrom": 1.817}}}, "spectrum": {"note": "Near and below the gap it includes the defect states that so fast a quench leaves.", "photon_energy_ev": [2.8, 3.3, 3.8, 4.3, 4.8, 5.3, 5.8, 6.3, 6.8], "epsilon_2": [0.0, 0.0, 0.049, 0.927, 2.724, 4.527, 6.015, 6.901, 6.924]}, "notes_on_the_results": {"remarks": ["Cell 4 gave no elastic constants. They came out unstable, which this method's noise can cause.", "HSE06's highest filled and lowest empty levels at Γ, which may be a defect's, lie 4.02, 3.65, 3.87, 3.63 eV apart in the cells. It puts the six levels on each side of the gap 0.79 eV further apart, on average, than r²SCAN does.", "Tauc's line is fitted to the cells' mean r²SCAN spectrum of independent electrons, raised by that much, where α is 30,000 to 200,000 cm⁻¹. α first reaches 10,000 cm⁻¹ at 3.95 eV and 100,000 cm⁻¹ at 4.40 eV.", "The cells' own indices are 2.308, 2.284, 2.273, 2.286, and those cells' mean density is 8.338 g/cm³."]}, "run_times": ["melt and quench on the learned potential PET-MAD-S 1.6, 6 runs (99 to 102 atoms): 8,668 to 11,839 s each on 4 vCPUs (AMD EPYC, Intel Xeon).", "r²SCAN response to a field in our DFT code, 8 runs (99 to 102 atoms): 39 to 61 s each on one H100.", "r²SCAN+rVV10 relaxation in our DFT code, 4 runs (99 to 102 atoms): 101 to 259 s each on 8 vCPUs (AMD EPYC, Intel Xeon).", "r²SCAN+rVV10 force constants in our DFT code, along moves proposed by the learned potential PET-MAD-S 1.6, 4 runs (99 to 102 atoms): 224 to 582 s each on 8 vCPUs (AMD EPYC, Intel Xeon)."]}